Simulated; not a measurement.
{"formula": "Sc2Fe5AlB2", "space_group": "P4/mbm", "property": "plasma frequency and Fermi velocity", "method": {"name": "r²SCAN", "program": "The DFT code and BoltzTraP2 26.3.1", "known_error": "In our tests on 28 metals, its plasma frequencies missed the measured ones by 13% in the median and were mostly too high, most of all in the magnets Fe and FeSn, at 1.7 and 2.6 times the measured."}, "notes": ["BoltzTraP2 interpolated the bands from 240 irreducible k-points. The sums over the Fermi surface are at 300 K, without spin–orbit coupling. The plasma frequency is Drude's, unscreened. All electrons are taken to have one mean free path λ, which isn't calculated. Correlations that make electrons heavier are left out.", "These are the figures of the magnetic order that is given, and can change much with that order.", "The remaining notes are on the crystal's structure and ground state.", "r²SCAN puts the magnetic metals Cr, Fe and Co too low in energy beside many of their compounds, so one that has been made can seem unstable, most of all where that element is among its competing phases.", "r²SCAN can give a metal moments that are too large, or that the real one lacks, and can choose the wrong order."], "values": {"plasma_frequency_eV": 3.31, "rms_fermi_velocity_1e5_m_per_s": 3.25, "resistivity_times_mean_free_path_1e-16_ohm_m2": 17.0, "lowest_plasma_frequency_eV": 2.55, "highest_plasma_frequency_eV": 4.44, "resistivity_times_mean_free_path_along_best_axis_1e-16_ohm_m2": 10.5, "resistivity_times_mean_free_path_along_worst_axis_1e-16_ohm_m2": 24.8, "spin_polarisation_of_current_percent": 45}, "structure": {"cell": {"a": 8.687, "c": 3.163}, "sites": [["Sc", "4g", 0.1787, 0.6787, 0], ["Fe", "2c", 0, 0.5, 0.5], ["Fe", "8j", 0.0663, 0.2262, 0.5], ["Al", "2a", 0, 0, 0], ["B", "4g", 0.381, 0.881, 0]], "relaxed_in": "r²SCAN", "starting_structure": "a calculated one from the Alexandria database"}, "ground_state": {"method": "r²SCAN", "program": "dft", "energy_above_hull_meV_per_atom": 159, "magnetic_order": "ferromagnetic"}, "notes_on_the_results": {"notes": ["The plasma frequency is 2.55 eV in the ab plane and 4.44 along c, with a root mean square of 3.31.", "The resistivity times λ is 24.8 × 10⁻¹⁶ Ω m² in the ab plane and 10.5 along c, with a harmonic mean of 17.0.", "The mean plasma frequency is 2.82 eV for the majority spin and 1.73 eV for the minority spin, which add in squares. In these sums the two spins have 0.13 and 0.34 states per eV and atom, with root-mean-square velocities of 5.19 and 2.00 × 10⁵ m/s. With one relaxation time, the current's spin polarisation is 45%, in favour of the majority spin."]}, "run_times": {"this_property": ["r²SCAN single point with band energies, 5 runs (20 atoms, 400 k-points, spin-polarised): from 36 s (bands at 105 k-points) to 90 s (bands at 320 k-points) on 16 vCPUs (Intel Xeon), summing to 5.0 min.", "BoltzTraP2, band interpolation and Boltzmann transport, 3 runs (20 atoms): from 10 s (27 bands, 105 irreducible k-points) to 12 s (27 bands, 240 irreducible k-points) on 4 vCPUs (Intel Xeon), summing to 33 s.", "Together these used 82 vCPU-minutes."]}}